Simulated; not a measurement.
{"material": "amorphous Hf₀.₈Mg₀.₂O₁.₈ on Si", "family": "amorphous insulators on silicon, germanium and other cubic channels", "design": {"channel": "Si", "host": "Hf", "guest": "Mg", "share": 0.2, "nitrogen": 0}, "what": "one periodic stack of amorphous Hf₀.₈Mg₀.₂O₁.₈ and Si(001), with two interfaces", "formula": "Hf32Mg8O88Si88", "method": "A stack is periodic, with two abrupt interfaces on Si(001), and has no native oxide, interlayer, hydrogen or fixed charge. The insulator has just enough extra anions to take the electrons of the faces' cut bonds. The insulator was melted and quenched between the faces by the learned potential PET-MAD, with every mass set to 25 u, under restraints that keep the channel whole, its back bonds free of anions, the anions apart and the film unpolarised. Then r²SCAN relaxed it for up to about eight steps at one k-point, with the channel's inner planes held, and lined up the two sides by the potentials at their atoms. The insulator's edges are medians over 6 cells of the glass alone, which PET-MAD quenched and r²SCAN relaxed. They are from PBE0 with 1/ε∞ of exact exchange, in one snapshot of PET-MAD's zero-point and 300 K vibrations. The channel's edges are HSE06's at r²SCAN's lattice, with the valence edge raised as spin–orbit coupling raises r²SCAN's. The code is our DFT code, but for the channel's lattice and spin–orbit shift and the glass's ε∞, which are VASP's.", "check_against_measurements": {"summary": "This method failed its check, against internal photoemission from one group on 12 channels and photoemission from seven groups on silicon. Between channels, a change in the insulator's conduction edge over the channel's valence edge was 0.68 eV off (root mean square), where 0.5 was allowed and predicting no change gives 0.70. A change of insulator was 0.69 eV off for electrons, against 0.64, and 0.87 for holes, against 0.92. Without silica, both were about twice as far off as predicting no change. Against internal photoemission, the conduction edges of insulators other than silica lay 0.5 eV too low on silicon, on average, and 0.5 eV too high on germanium. Barriers for holes were 0.7 eV too high on average, and Al₂O₃'s and HfO₂'s on silicon 0.9 to 2.3 eV too high. Nine of the alloy channels weren't compared, SiGe among them. The channel's gap, which the barrier for electrons subtracts, is unchecked, as are the density, the permittivity and the bonds.", "properties": {}}, "caveats": ["The potential feels no long-range field, and it sets where the ions near the interface end up, and so the interface's dipole. Melting eight pairs again in r²SCAN moved their mean barriers by up to 0.7 eV, and the standard errors leave that out.", "A stack has a gap if r²SCAN gives it over 0.3 eV at its one k-point. The others are averaged in, and the mean is unsound if they are the majority.", "By our own rule, a cell is partly crystallised if its cations' strongest Bragg peak is over half a perfect crystal's. Glassy ones have 0.15 to 0.4 of it, and some lie between.", "The hybrid's gaps of these glasses can miss those of real films by about 2 eV either way. Silica's is 9.9 eV against a measured 8.9 (Afanas'ev and Stesmans, 2000)."], "against_photoemission": "This very pair wasn't compared. In the check's HfO₂ on Si, the insulator's conduction edge over the channel's valence edge is 0.65 eV below the median of 3 series of measurements (whose values span 0.1 eV), and the barrier for holes is 1.12 eV above the median of 6 series of measurements (whose values span 0.6 eV). In the check's Hf₀.₉Si₀.₁O₂ on Si, the insulator's conduction edge over the channel's valence edge is 0.25 eV below one group's measured value, and the barrier for holes is 0.63 eV above one group's measured value. This design may miss by another amount.", "this_stack": {"electron_barrier_ev": 1.321, "hole_barrier_ev": 3.75, "r2scan_gap_at_one_k_point_ev": 0.986}, "mean_of_all_stacks": {"electron_barrier_ev": 1.671, "hole_barrier_ev": 3.401, "percent_with_a_gap": 90.0}, "partly_crystallised": false, "strongest_bragg_peak_of_the_cations": 0.255, "mean_atom_of_the_channel_faces": {"bonds_to_insulator_anions": 2.0, "bonds_to_insulator_cations": 0.0, "bonds_along_the_face": 0.0, "share_with_under_four_bonds": 0.0}, "largest_force_left_ev_angstrom": 0.06, "quench_ps": 13.8, "structure_from_learned_potential": {"lattice_angstrom": [[10.88, 0.0, 0.0], [0.0, 10.88, 0.0], [0.0, 0.0, 29.861]], "sites_fractional": [["Si", 0.0201, 0.016, 0.4567], ["Si", 0.237, 0.2144, 0.4658], ["Si", 0.0263, 0.5132, 0.4575], ["Si", 0.2328, 0.7208, 0.4655], ["Si", 0.5281, 0.0176, 0.4604], ["Si", 0.7208, 0.2364, 0.4538], ["Si", 0.5249, 0.5147, 0.4572], ["Si", 0.7276, 0.727, 0.4541], ["Si", 0.1365, 0.3678, 0.4155], ["Si", 0.3786, 0.1191, 0.415], ["Si", 0.1313, 0.8695, 0.4151], ["Si", 0.3754, 0.6239, 0.4151], ["Si", 0.6185, 0.3737, 0.4074], ["Si", 0.8759, 0.1276, 0.4127], ["Si", 0.6254, 0.8759, 0.4108], ["Si", 0.8787, 0.6199, 0.4122], ["Si", 0.0029, 0.2524, 0.3668], ["Si", 0.2518, 0.9974, 0.3672], ["Si", 0.0014, 0.7505, 0.3667], ["Si", 0.2531, 0.4978, 0.3672], ["Si", 0.4922, 0.2468, 0.3649], ["Si", 0.7528, 0.0005, 0.3655], ["Si", 0.4968, 0.7507, 0.3664], ["Si", 0.7516, 0.4991, 0.3648], ["Si", 0.125, 0.125, 0.3188], ["Si", 0.375, 0.375, 0.3188], ["Si", 0.125, 0.625, 0.3188], ["Si", 0.375, 0.875, 0.3188], ["Si", 0.625, 0.125, 0.3188], ["Si", 0.875, 0.375, 0.3188], ["Si", 0.625, 0.625, 0.3188], ["Si", 0.875, 0.875, 0.3188], ["Si", 0.0, 0.0, 0.2733], ["Si", 0.25, 0.25, 0.2733], ["Si", 0.0, 0.5, 0.2733], ["Si", 0.25, 0.75, 0.2733], ["Si", 0.5, 0.0, 0.2733], ["Si", 0.75, 0.25, 0.2733], ["Si", 0.5, 0.5, 0.2733], ["Si", 0.75, 0.75, 0.2733], ["Si", 0.125, 0.375, 0.2277], ["Si", 0.375, 0.125, 0.2277], ["Si", 0.125, 0.875, 0.2277], ["Si", 0.375, 0.625, 0.2277], ["Si", 0.625, 0.375, 0.2277], ["Si", 0.875, 0.125, 0.2277], ["Si", 0.625, 0.875, 0.2277], ["Si", 0.875, 0.625, 0.2277], ["Si", 0.0, 0.25, 0.1822], ["Si", 0.25, 0.0, 0.1822], ["Si", 0.0, 0.75, 0.1822], ["Si", 0.25, 0.5, 0.1822], ["Si", 0.5, 0.25, 0.1822], ["Si", 0.75, 0.0, 0.1822], ["Si", 0.5, 0.75, 0.1822], ["Si", 0.75, 0.5, 0.1822], ["Si", 0.125, 0.125, 0.1366], ["Si", 0.375, 0.375, 0.1366], ["Si", 0.125, 0.625, 0.1366], ["Si", 0.375, 0.875, 0.1366], ["Si", 0.625, 0.125, 0.1366], ["Si", 0.875, 0.375, 0.1366], ["Si", 0.625, 0.625, 0.1366], ["Si", 0.875, 0.875, 0.1366], ["Si", 0.0052, 0.0007, 0.0921], ["Si", 0.2504, 0.2467, 0.0904], ["Si", 0.9992, 0.5028, 0.0905], ["Si", 0.2555, 0.7459, 0.0892], ["Si", 0.5032, 0.9981, 0.0908], ["Si", 0.7498, 0.2483, 0.092], ["Si", 0.4964, 0.5076, 0.0898], ["Si", 0.7473, 0.7486, 0.0902], ["Si", 0.1295, 0.3797, 0.0461], ["Si", 0.381, 0.1221, 0.0452], ["Si", 0.1345, 0.8792, 0.0466], ["Si", 0.3815, 0.6319, 0.0373], ["Si", 0.6211, 0.3744, 0.0488], ["Si", 0.8776, 0.1227, 0.0476], ["Si", 0.6238, 0.8734, 0.0434], ["Si", 0.8735, 0.6272, 0.0436], ["Si", 0.9854, 0.2673, 0.0051], ["Si", 0.2839, 0.9759, 0.9992], ["Si", 0.9843, 0.7815, 0.0044], ["Si", 0.2693, 0.4801, 0.9966], ["Si", 0.4812, 0.2724, 0.002], ["Si", 0.7711, 0.9822, 0.0024], ["Si", 0.5048, 0.7679, 0.9872], ["Si", 0.7595, 0.476, 0.0033], ["Hf", 0.226, 0.4605, 0.8814], ["Hf", 0.6035, 0.6975, 0.6928], ["O", 0.4222, 0.7503, 0.6862], ["O", 0.4407, 0.3157, 0.6048], ["O", 0.3887, 0.8355, 0.8479], ["O", 0.1269, 0.6169, 0.5937], ["O", 0.9996, 0.2187, 0.6863], ["O", 0.1351, 0.0828, 0.6003], ["O", 0.3867, 0.8738, 0.9699], ["O", 0.2127, 0.8086, 0.6348], ["Hf", 0.8819, 0.1972, 0.7408], ["Hf", 0.8173, 0.9768, 0.825], ["O", 0.7787, 0.6553, 0.7268], ["Mg", 0.1602, 0.1838, 0.9158], ["O", 0.6303, 0.5173, 0.6688], ["O", 0.8602, 0.5887, 0.5692], ["Hf", 0.7241, 0.6233, 0.9017], ["O", 0.3964, 0.371, 0.799], ["O", 0.6669, 0.8733, 0.6966], ["O", 0.7547, 0.1091, 0.7829], ["O", 0.4657, 0.9958, 0.7024], ["Hf", 0.7412, 0.7088, 0.7904], ["O", 0.0401, 0.3833, 0.8839], ["O", 0.6527, 0.8852, 0.7888], ["O", 0.3568, 0.5782, 0.8553], ["O", 0.8944, 0.076, 0.6241], ["O", 0.0538, 0.4448, 0.7493], ["Hf", 0.0842, 0.4728, 0.6278], ["O", 0.9078, 0.5825, 0.9252], ["O", 0.5422, 0.2146, 0.7209], ["O", 0.4863, 0.4617, 0.507], ["Hf", 0.3558, 0.4132, 0.6559], ["O", 0.7832, 0.2416, 0.8966], ["O", 0.1685, 0.8738, 0.7912], ["O", 0.2893, 0.2881, 0.7048], ["O", 0.8875, 0.3029, 0.7969], ["O", 0.6837, 0.9918, 0.8684], ["Hf", 0.6276, 0.0216, 0.7377], ["O", 0.7131, 0.0421, 0.959], ["O", 0.2504, 0.1728, 0.7841], ["O", 0.7473, 0.3236, 0.497], ["Hf", 0.7649, 0.753, 0.5656], ["O", 0.4299, 0.8188, 0.5978], ["O", 0.1703, 0.4044, 0.8171], ["O", 0.7684, 0.7853, 0.5019], ["O", 0.7862, 0.33, 0.7023], ["Mg", 0.5306, 0.9446, 0.8337], ["O", 0.1242, 0.1168, 0.4739], ["O", 0.438, 0.4638, 0.7145], ["Hf", 0.2977, 0.1964, 0.583], ["O", 0.8739, 0.3729, 0.9923], ["O", 0.0221, 0.239, 0.9534], ["O", 0.9771, 0.0441, 0.8456], ["Hf", 0.5359, 0.4657, 0.5697], ["O", 0.3734, 0.3724, 0.991], ["O", 0.634, 0.4275, 0.7838], ["O", 0.2847, 0.2313, 0.5186], ["O", 0.9228, 0.3854, 0.6139], ["Mg", 0.7199, 0.3223, 0.8326], ["Hf", 0.9852, 0.4437, 0.8196], ["Hf", 0.2958, 0.7025, 0.5818], ["O", 0.2099, 0.5157, 0.6797], ["O", 0.122, 0.6213, 0.4723], ["Hf", 0.0038, 0.7185, 0.8976], ["O", 0.6276, 0.6202, 0.5787], ["O", 0.977, 0.8986, 0.6779], ["O", 0.2064, 0.3337, 0.6177], ["Hf", 0.7836, 0.5338, 0.6261], ["O", 0.239, 0.0308, 0.6904], ["O", 0.5636, 0.253, 0.8563], ["Mg", 0.5185, 0.9522, 0.5674], ["O", 0.3858, 0.5481, 0.6044], ["O", 0.566, 0.663, 0.7589], ["O", 0.7727, 0.0789, 0.6971], ["O", 0.8985, 0.5924, 0.795], ["O", 0.9834, 0.4487, 0.5038], ["O", 0.7572, 0.723, 0.6411], ["O", 0.5375, 0.2218, 0.9567], ["Hf", 0.2472, 0.7296, 0.8279], ["Hf", 0.3133, 0.9385, 0.9001], ["O", 0.8046, 0.4644, 0.8644], ["O", 0.8755, 0.8784, 0.9898], ["Hf", 0.3668, 0.134, 0.7311], ["Hf", 0.4862, 0.542, 0.8029], ["Hf", 0.7951, 0.9232, 0.648], ["O", 0.4558, 0.054, 0.8852], ["O", 0.2802, 0.7414, 0.5173], ["Hf", 0.9787, 0.0408, 0.5637], ["O", 0.3029, 0.604, 0.7719], ["O", 0.8829, 0.838, 0.7867], ["Hf", 0.9598, 0.5916, 0.7288], ["O", 0.2184, 0.5106, 0.9466], ["O", 0.9532, 0.5807, 0.6605], ["Mg", 0.0182, 0.868, 0.7441], ["O", 0.4807, 0.9659, 0.5068], ["O", 0.1721, 0.8212, 0.8833], ["O", 0.2282, 0.0744, 0.865], ["O", 0.6841, 0.9171, 0.5924], ["Hf", 0.8624, 0.3738, 0.5433], ["O", 0.0583, 0.751, 0.9593], ["O", 0.6304, 0.1259, 0.4715], ["O", 0.0156, 0.0579, 0.7508], ["Hf", 0.3646, 0.9113, 0.6524], ["Hf", 0.884, 0.3792, 0.9194], ["Mg", 0.2666, 0.6751, 0.7093], ["Hf", 0.2501, 0.4166, 0.7563], ["Hf", 0.068, 0.0619, 0.6669], ["O", 0.6262, 0.6289, 0.8425], ["Hf", 0.126, 0.0448, 0.8079], ["O", 0.7119, 0.4853, 0.9511], ["O", 0.296, 0.2939, 0.8896], ["O", 0.9277, 0.2055, 0.5487], ["Mg", 0.0343, 0.7576, 0.6314], ["O", 0.7018, 0.3888, 0.5884], ["O", 0.3967, 0.0551, 0.6057], ["Hf", 0.614, 0.3829, 0.7207], ["O", 0.9696, 0.9629, 0.5042], ["O", 0.6294, 0.6187, 0.4688], ["O", 0.8322, 0.7622, 0.8745], ["O", 0.0902, 0.7111, 0.7267], ["Hf", 0.3949, 0.2039, 0.8396], ["O", 0.9196, 0.8557, 0.5913], ["O", 0.2303, 0.0395, 0.953], ["O", 0.1045, 0.612, 0.8546], ["Hf", 0.6328, 0.1367, 0.9086], ["O", 0.4709, 0.0748, 0.7884], ["O", 0.5897, 0.7147, 0.9463], ["Mg", 0.8502, 0.2423, 0.6457]]}, "structure_after_r2scan": {"lattice_angstrom": [[10.88, 0.0, 0.0], [0.0, 10.88, 0.0], [0.0, 0.0, 29.861]], "sites_fractional": [["Si", 0.0184, 0.0165, 0.455], ["Si", 0.234, 0.2167, 0.4627], ["Si", 0.0224, 0.5127, 0.4551], ["Si", 0.2284, 0.721, 0.4628], ["Si", 0.5251, 0.0166, 0.4572], ["Si", 0.7176, 0.2352, 0.4514], ["Si", 0.5227, 0.515, 0.4547], ["Si", 0.7258, 0.727, 0.4518], ["Si", 0.1341, 0.3684, 0.4142], ["Si", 0.3766, 0.1203, 0.4136], ["Si", 0.1287, 0.8697, 0.4142], ["Si", 0.3732, 0.6249, 0.414], ["Si", 0.6165, 0.3734, 0.4059], ["Si", 0.8744, 0.1276, 0.412], ["Si", 0.624, 0.875, 0.4092], ["Si", 0.8768, 0.6203, 0.411], ["Si", 0.0018, 0.2512, 0.366], ["Si", 0.2503, 0.9971, 0.3663], ["Si", 0.0006, 0.7499, 0.3658], ["Si", 0.2519, 0.498, 0.3663], ["Si", 0.4916, 0.2459, 0.3636], ["Si", 0.7521, 0.0004, 0.3648], ["Si", 0.4963, 0.7495, 0.3652], ["Si", 0.7504, 0.4989, 0.364], ["Si", 0.125, 0.125, 0.3188], ["Si", 0.375, 0.375, 0.3188], ["Si", 0.125, 0.625, 0.3188], ["Si", 0.375, 0.875, 0.3188], ["Si", 0.625, 0.125, 0.3188], ["Si", 0.875, 0.375, 0.3188], ["Si", 0.625, 0.625, 0.3188], ["Si", 0.875, 0.875, 0.3188], ["Si", 0.0, 0.0, 0.2733], ["Si", 0.25, 0.25, 0.2733], ["Si", 0.0, 0.5, 0.2733], ["Si", 0.25, 0.75, 0.2733], ["Si", 0.5, 0.0, 0.2733], ["Si", 0.75, 0.25, 0.2733], ["Si", 0.5, 0.5, 0.2733], ["Si", 0.75, 0.75, 0.2733], ["Si", 0.125, 0.375, 0.2277], ["Si", 0.375, 0.125, 0.2277], ["Si", 0.125, 0.875, 0.2277], ["Si", 0.375, 0.625, 0.2277], ["Si", 0.625, 0.375, 0.2277], ["Si", 0.875, 0.125, 0.2277], ["Si", 0.625, 0.875, 0.2277], ["Si", 0.875, 0.625, 0.2277], ["Si", 0.0, 0.25, 0.1822], ["Si", 0.25, 0.0, 0.1822], ["Si", 0.0, 0.75, 0.1822], ["Si", 0.25, 0.5, 0.1822], ["Si", 0.5, 0.25, 0.1822], ["Si", 0.75, 0.0, 0.1822], ["Si", 0.5, 0.75, 0.1822], ["Si", 0.75, 0.5, 0.1822], ["Si", 0.125, 0.125, 0.1366], ["Si", 0.375, 0.375, 0.1366], ["Si", 0.125, 0.625, 0.1366], ["Si", 0.375, 0.875, 0.1366], ["Si", 0.625, 0.125, 0.1366], ["Si", 0.875, 0.375, 0.1366], ["Si", 0.625, 0.625, 0.1366], ["Si", 0.875, 0.875, 0.1366], ["Si", 0.0036, 0.0026, 0.0912], ["Si", 0.2483, 0.2481, 0.0902], ["Si", 0.9977, 0.5038, 0.0899], ["Si", 0.2544, 0.7466, 0.0887], ["Si", 0.5023, 0.9985, 0.0907], ["Si", 0.7489, 0.2493, 0.0913], ["Si", 0.4959, 0.5073, 0.0892], ["Si", 0.7463, 0.7498, 0.0896], ["Si", 0.1266, 0.3803, 0.0449], ["Si", 0.3792, 0.1226, 0.045], ["Si", 0.1313, 0.8785, 0.0456], ["Si", 0.3789, 0.6308, 0.0361], ["Si", 0.6181, 0.3735, 0.0472], ["Si", 0.8753, 0.1245, 0.0457], ["Si", 0.6225, 0.8755, 0.0425], ["Si", 0.8726, 0.6297, 0.0423], ["Si", 0.9816, 0.271, 0.0031], ["Si", 0.281, 0.9766, 0.999], ["Si", 0.9807, 0.7847, 0.0017], ["Si", 0.2661, 0.4791, 0.9953], ["Si", 0.4762, 0.2721, 0.0007], ["Si", 0.7677, 0.9842, 0.0004], ["Si", 0.5002, 0.7703, 0.9871], ["Si", 0.756, 0.4796, 0.0024], ["Hf", 0.2132, 0.4626, 0.88], ["Hf", 0.5894, 0.6972, 0.6896], ["O", 0.4099, 0.7541, 0.6831], ["O", 0.4309, 0.3195, 0.6029], ["O", 0.3804, 0.8358, 0.8471], ["O", 0.1164, 0.6191, 0.5929], ["O", 0.9868, 0.222, 0.6844], ["O", 0.1237, 0.0892, 0.5979], ["O", 0.3822, 0.8752, 0.9692], ["O", 0.2011, 0.8165, 0.6308], ["Hf", 0.87, 0.1946, 0.7398], ["Hf", 0.8068, 0.9616, 0.8249], ["O", 0.761, 0.6449, 0.7239], ["Mg", 0.1609, 0.184, 0.9173], ["O", 0.6124, 0.5163, 0.6636], ["O", 0.8473, 0.5935, 0.5676], ["Hf", 0.7142, 0.6309, 0.9], ["O", 0.3841, 0.3719, 0.7962], ["O", 0.6568, 0.8708, 0.6961], ["O", 0.7512, 0.0981, 0.7811], ["O", 0.4578, 0.0004, 0.6988], ["Hf", 0.7258, 0.7047, 0.7871], ["O", 0.029, 0.3927, 0.8818], ["O", 0.6396, 0.8803, 0.7881], ["O", 0.3443, 0.5789, 0.8527], ["O", 0.8812, 0.0803, 0.6219], ["O", 0.0422, 0.4531, 0.7464], ["Hf", 0.0745, 0.4762, 0.6273], ["O", 0.8966, 0.5953, 0.9204], ["O", 0.5327, 0.2189, 0.7189], ["O", 0.4819, 0.4634, 0.5046], ["Hf", 0.348, 0.4186, 0.6537], ["O", 0.7739, 0.2466, 0.895], ["O", 0.1617, 0.872, 0.7873], ["O", 0.28, 0.2915, 0.703], ["O", 0.8763, 0.3049, 0.7946], ["O", 0.6711, 0.9954, 0.866], ["Hf", 0.6172, 0.0188, 0.737], ["O", 0.7079, 0.0425, 0.9565], ["O", 0.2435, 0.1673, 0.7827], ["O", 0.7412, 0.3237, 0.4944], ["Hf", 0.7522, 0.7576, 0.5635], ["O", 0.4192, 0.8238, 0.595], ["O", 0.1573, 0.4066, 0.8144], ["O", 0.763, 0.7882, 0.4997], ["O", 0.7736, 0.3306, 0.7008], ["Mg", 0.5198, 0.9467, 0.8324], ["O", 0.1222, 0.1185, 0.4707], ["O", 0.4273, 0.4677, 0.7131], ["Hf", 0.2877, 0.2027, 0.5804], ["O", 0.8696, 0.3766, 0.9898], ["O", 0.0177, 0.2445, 0.9508], ["O", 0.9672, 0.0293, 0.8427], ["Hf", 0.5264, 0.4713, 0.5677], ["O", 0.3675, 0.3698, 0.9876], ["O", 0.6229, 0.4295, 0.7822], ["O", 0.279, 0.237, 0.516], ["O", 0.9131, 0.3887, 0.6119], ["Mg", 0.7097, 0.3268, 0.8317], ["Hf", 0.9724, 0.4474, 0.8175], ["Hf", 0.2847, 0.7076, 0.5797], ["O", 0.2016, 0.5197, 0.6781], ["O", 0.1191, 0.6201, 0.4695], ["Hf", 0.9936, 0.7305, 0.8943], ["O", 0.6133, 0.6281, 0.5738], ["O", 0.9661, 0.9048, 0.6752], ["O", 0.1971, 0.3391, 0.6155], ["Hf", 0.774, 0.5369, 0.6244], ["O", 0.2297, 0.0362, 0.687], ["O", 0.5542, 0.2539, 0.8534], ["Mg", 0.5074, 0.958, 0.5649], ["O", 0.3743, 0.5533, 0.602], ["O", 0.5504, 0.663, 0.7562], ["O", 0.7583, 0.0804, 0.695], ["O", 0.887, 0.5964, 0.7929], ["O", 0.9753, 0.4507, 0.5014], ["O", 0.7427, 0.724, 0.6392], ["O", 0.5295, 0.2234, 0.9542], ["Hf", 0.2387, 0.7312, 0.8268], ["Hf", 0.3062, 0.9398, 0.8994], ["O", 0.7955, 0.4682, 0.8622], ["O", 0.8717, 0.8807, 0.9856], ["Hf", 0.3585, 0.1372, 0.7287], ["Hf", 0.4743, 0.5426, 0.801], ["Hf", 0.7827, 0.9267, 0.6466], ["O", 0.4449, 0.0567, 0.883], ["O", 0.2721, 0.7442, 0.5151], ["Hf", 0.9678, 0.045, 0.5621], ["O", 0.2898, 0.6074, 0.7692], ["O", 0.8671, 0.8352, 0.7788], ["Hf", 0.9477, 0.5993, 0.7272], ["O", 0.2142, 0.5106, 0.9451], ["O", 0.9411, 0.5829, 0.6591], ["Mg", 0.0088, 0.8737, 0.7409], ["O", 0.4753, 0.965, 0.5035], ["O", 0.162, 0.829, 0.8796], ["O", 0.2175, 0.0746, 0.8642], ["O", 0.672, 0.9224, 0.5913], ["Hf", 0.8533, 0.3773, 0.5409], ["O", 0.0529, 0.7564, 0.9554], ["O", 0.6281, 0.1241, 0.4685], ["O", 0.0106, 0.062, 0.7485], ["Hf", 0.3538, 0.9172, 0.6493], ["Hf", 0.8741, 0.3842, 0.9177], ["Mg", 0.2551, 0.6807, 0.7076], ["Hf", 0.2374, 0.4223, 0.7537], ["Hf", 0.0574, 0.0672, 0.6648], ["O", 0.6149, 0.6283, 0.8407], ["Hf", 0.119, 0.0401, 0.8068], ["O", 0.7089, 0.492, 0.9496], ["O", 0.2854, 0.2968, 0.8867], ["O", 0.9192, 0.2087, 0.5456], ["Mg", 0.0241, 0.7617, 0.6299], ["O", 0.6921, 0.395, 0.5848], ["O", 0.3849, 0.0604, 0.6025], ["Hf", 0.6032, 0.3859, 0.7188], ["O", 0.9689, 0.9645, 0.5029], ["O", 0.6287, 0.6175, 0.4657], ["O", 0.8196, 0.7742, 0.8685], ["O", 0.0783, 0.7179, 0.721], ["Hf", 0.385, 0.2059, 0.8377], ["O", 0.9067, 0.858, 0.5899], ["O", 0.2263, 0.0395, 0.9527], ["O", 0.0938, 0.6186, 0.8526], ["Hf", 0.6259, 0.1384, 0.9072], ["O", 0.4646, 0.0741, 0.7855], ["O", 0.5817, 0.7212, 0.9441], ["Mg", 0.8389, 0.2464, 0.6444]]}, "definitions": "The barrier for holes is the channel's valence edge less the insulator's, and that for electrons is the insulator's conduction edge less the channel's. By our own rule, the glass's valence edge passes over one filled level for every 20 anions, which in oxides usually puts it 0.2 to 0.7 eV under the highest, and with nitrogen can put it further. Its conduction edge passes over up to as many empty levels that are spread over fewer than ten atoms.", "run_times": ["r²SCAN and HSE06 on the channel's crystal in our DFT code (8 atoms): 26 s on 16 vCPUs (Intel Xeon).", "melt, quench and vibrations of the glass with PET-MAD, 6 runs (98 atoms): 1,162 to 2,651 s each on 4 vCPUs (AMD EPYC, Intel Xeon).", "r²SCAN relaxation of the glass in our DFT code, 6 runs (98 atoms): 187 to 298 s each on 16 vCPUs (AMD EPYC).", "levels of the glass in our DFT code, once with HSE06 and twice with dielectric-dependent PBE0, 6 runs (98 atoms): 358 to 426 s each on 16 vCPUs (AMD EPYC).", "melt and quench of the insulator on the channel with PET-MAD, 10 runs (216 atoms): 717 to 1,215 s each on 16 vCPUs (AMD EPYC, Intel Xeon).", "r²SCAN relaxation of the stack in our DFT code, 10 runs (216 atoms): 126 to 201 s each on 16 vCPUs (AMD EPYC, Intel Xeon)."]}